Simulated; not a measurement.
{"formula": "Sb2S3", "space_group": "C2/m", "property": "a calculation that gave no result", "of": {"calculation": "a search for hops corrected by DFT", "settings": {"ion": "Sb", "by": "interstitial", "directions": 1}}, "method": {"name": "a search for hops corrected by DFT, for the crystal as relaxed in r²SCAN+rVV10", "program": "UPET 0.3.1, and the DFT code"}, "notes": ["The remaining notes are on the crystal's structure and ground state.", "The gap in r²SCAN+rVV10 is typically 20 to 30% too narrow, by our tests."], "caution": "The crystal's structure or ground state is in some doubt; see the notes after the results.", "structure": {"cell": {"a": 14.374, "b": 3.793, "c": 9.482, "beta": 97.82}, "sites": [["Sb", "4i", 0.0068, 0, 0.2928], ["Sb", "4i", 0.2461, 0, 0.6832], ["S", "4i", 0.1509, 0, 0.1715], ["S", "4i", 0.3533, 0, 0.5034], ["S", "4i", 0.4301, 0, 0.1468]], "relaxed_in": "r²SCAN+rVV10", "starting_structure": "a guess, made by putting other elements into another crystal's structure, and relaxing or resizing it with learned potentials"}, "ground_state": {"method": "r²SCAN+rVV10", "program": "dft", "energy_above_hull_meV_per_atom": 41, "magnetic_order": "none"}, "notes_on_the_results": {"notes": ["No barrier is given for interstitial Sb, since DFT didn't settle the saddle in 10 steps from the learned potential's structure. The search ran in the learned potential PET-MAD, in a supercell of 50 atoms that repeats every 9.5 Å, with the crystal's lattice held. The interstitial is made by adding Sb³⁺, against a uniform background charge. A real interstitial may take a lower charge than that. As the potential relaxes it in this supercell, without DFT, the interstitial can rest in several forms. Form A is at (0.27, 0.25, 0.01), with 3 S at 2.54 to 2.76 Å, 1 more S at 3.13 Å and 2 Sb at 3.14 to 3.26 Å. Form B, which is 0.16 eV higher, is at (0.52, 0.41, 0.06), with 3 S at 2.49 to 2.86 Å and 1 Sb at 2.82 Å. Form C, which is 0.23 eV higher, is at (0.85, 0.15, 0.06), with 2 S at 2.42 to 2.56 Å and 2 Sb at 2.86 to 3.12 Å (1 atom of S has moved 1.3 Å). Form D, which is 0.32 eV higher, is at (0.09, 0.23, 0.11), with 3 S at 2.45 to 2.79 Å and 2 Sb at 2.81 to 3.01 Å (1 atom of S has moved 1.6 Å). In r²SCAN+rVV10, form B is the lowest, and form A is 0.38 eV higher and form C is 0.43 eV higher. As DFT relaxed form A, an atom moved 1.1 Å, so its energy may be another form's. As DFT relaxed form B, an atom moved 0.9 Å, so its energy may be another form's. As DFT relaxed form C, an atom moved 1.2 Å, so its energy may be another form's. Energies are counted from the interstitial's lowest form, and the potential's values, in the same supercell, are in brackets. Those values, all of the potential's other figures below and the lengths of the hops come from structures that the potential relaxed and DFT didn't. The potential's figures are counted from its own lowest form, which it puts 0.16 eV below the one that is lowest in r²SCAN+rVV10. The interstitial's hop calculated in r²SCAN+rVV10 is one from form A to form A, of 1.96 Å, with its saddle at 0.87 eV (0.36). DFT's steps broke off before they had settled the saddle at 0.87 eV, so that energy is only the last step's, and is no result. The potential's own energies, on structures that it relaxed and DFT didn't, give 0.36 eV in this supercell. Taken as they stand, DFT's give a path along b at 0.87 eV. That figure comes from a run that broke down, so it is no result. As the potential relaxes it, form A has equivalent places 0.5 Å apart, which the search counts as one. No saddle was sought for the step between them, so if the path needs that step, the barrier may be higher. In the supercell the potential has 0.36 eV for the saddle that limits its own easiest path, and on the same structures, with no atom moved, a second potential, PET-OMat, has 0.21 eV.", "The remaining notes are on the crystal's structure and ground state.", "Started from a learned potential's guess instead, DFT relaxes the crystal into another form, with space group C2/m and 24.91 Å³ per atom, which is 13 meV per atom lower.", "The crystal lies 41 meV per atom above another structure of this formula, one from the Materials Project in space group Pnma."]}, "run_times": {"this_calculation": ["The learned potential PET-MAD, relaxations and nudged elastic bands for an interstitial's hops, then single points of the smaller cell in PET-OMat (51 atoms, at least 7 paths, minima and saddles relaxed again with 301 atoms): 14 min on 16 vCPUs (Intel Xeon).", "The learned potential PET-MAD, finite-difference Hessian to precondition DFT's steps, 4 runs (51 atoms): 29 to 37 s each on 4 vCPUs (AMD EPYC), summing to 2.1 min.", "r²SCAN+rVV10 single point, 44 runs (51 atoms, 1 k-point, charged cell): 15 to 23 s each on 4 vCPUs (AMD EPYC), summing to 14 min.", "Together these used 4.7 vCPU-hours."]}}